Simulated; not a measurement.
{"formula": "KHF2", "space_group": "I4/mcm", "property": "point defect", "of": {"defect": "Ca on K's site"}, "method": {"name": "r²SCAN supercell at one k-point, searched from several starting structures in PBEsol, corrected for its size, and set against HSE06's band edges", "program": "VASP 6.6.1, with our DFT code for the band edges and the permittivity, and pydefect 0.10.1 for the correction"}, "notes": ["Charges from +1 to −1 were calculated, in a supercell of 64 atoms whose images lie 10.4 Å apart. There, at one mean-value k-point, away from Γ, VASP relaxed eleven defect structures with PBEsol, and then, with r²SCAN, the best at each charge that the defect held. A relaxation stops, often at its first step in the second functional, once it is predicted to gain under 4 meV more in the first or 8 meV in the second, and that gain is counted. One that runs out of steps may have up to 50 meV left. The size correction (after Kumagai and Oba) uses a static permittivity of 4.5 to 6.9 by axis.", "The remaining notes are on the crystal's structure and ground state.", "The gap of a halide in r²SCAN is typically 25 to 35% too narrow, by our tests."], "caution": "Some of these results are doubtful; see the notes after them.", "values": {"host_band_gap_eV": 9.4, "stable_charges": [1, 0], "further_charges_may_be_stable": true, "transition_levels": [{"charges": "+1/0", "above_valence_band_eV": 8.62, "below_conduction_band_eV": 0.78, "kind": "electron localised at the defect"}], "formation_energy_with_fermi_level_at_valence_band_top_eV": {"+1": -4.22, "0": 4.4}, "formation_energy_with_fermi_level_in_mid_gap_eV": 0.48, "growth_for_these_energies": {"favours_the_defect": "most", "chemical_potentials_from_elements_at_0_K_eV": {"Ca": -6.45, "K": -2.71}, "in_equilibrium_with": ["H₂ gas at 1000 K and 1 bar", "solid CaF₂ from the Materials Project"]}, "unpaired_electrons": {"+1": 0, "0": 1}, "capture_of_a_carrier": {"charge_before": 0, "captures": "hole", "zero_phonon_line_eV": 8.62, "relaxation_energy_eV": 1.93, "mean_phonon_energy_meV": 96, "huang_rhys_factor": 20.1, "classical_barrier_to_nonradiative_capture_eV": 5.81, "emission_peak_if_radiative_eV": 6.69, "emission_width_at_300_K_eV": 1.04}}, "structure": {"cell": {"a": 5.615, "c": 6.731}, "sites": [["K", "4a", 0, 0, 0.25], ["H", "4d", 0, 0.5, 0], ["F", "8h", 0.1434, 0.6434, 0]], "relaxed_in": "r²SCAN", "starting_structure": "a measured one from the Crystallography Open Database"}, "ground_state": {"method": "r²SCAN", "program": "our DFT code", "energy_above_hull_meV_per_atom": 0, "magnetic_order": "none"}, "notes_on_the_results": {"notes": ["Aligned by the mean electrostatic potential, HSE06's valence-band top lies 1.09 eV below r²SCAN's, and its conduction-band bottom 0.31 eV above r²SCAN's, whose gap is 7.99 eV with the supercell's settings. Unless it is said below, a deep level stays put while those edges move, so its depth changes by that edge's shift.", "At the level (+1/0) the electron is localised on a single Ca (one with 8 F neighbours). Its energy is taken from the orbital that it fills, in the distorted cell with that orbital empty, since r²SCAN would spread it out, and moves with the conduction-band bottom from r²SCAN to HSE06. It isn't known whether the defect can turn negative, since no starting structure put a second electron into the first one's distortion.", "At a charge of +1, it has 8 F at 2.39 to 2.42 Å and 8 H at 3.11 to 3.14 Å, where K had 8 F at 2.74 Å and 8 H at 3.27 Å. At a charge of 0 the defect has the localised electron. 87% of its orbital is on one Ca. The Ca's 8 bonds to F, of 2.39 to 2.42 Å, lengthen by between 0.22 and 0.27 Å.", "At a charge of 0 the defect can capture a hole from the valence-band top, which frees 8.62 eV. The atoms then move, by 3.6 amu^½ Å in mass-weighted distance, and give 1.93 eV to phonons, so the emission peaks at 6.69 eV. Of that relaxation, 0.76 eV is the correction for the cell's size, mostly for the ions' polarisation beyond it. The motion and its forces are only those within the cell. By the forces that set off that motion, the phonons' mean energy is 96 meV, and so the Huang–Rhys factor is 20. That makes the band 1.01 eV wide at half its height in the cold, and 1.04 eV at 300 K. The two states' parabolas cross 5.8 eV up, which is the classical barrier to capture without light. Any error in HSE06's gap passes into these energies. Stiff modes rule the phonons' mean energy, so the Huang–Rhys factor is a lower bound. The hole is taken from its band's edge, though by this method it first traps itself in this crystal, by 2.24 eV, which would lower the zero-phonon line by as much. In our tests in GaN, this method's emission peaks were 0.15 to 0.9 eV too low.", "At a charge of −1 the extra electrons spread widely from each of the search's usual starting structures that settled in PBEsol, whose conduction band lies too low. So four distorted starting structures were relaxed again at a k-point where that band lies 0.76 eV higher. The lowest structure that kept those electrons localised was relaxed in r²SCAN at the usual k-point, and kept them there too.", "F₂ and H₂ are taken as no richer than at 1000 K and 1 bar, and all else is at 0 K. With the Fermi level less than 4.22 eV above the valence-band top its energy is below zero, so it would form until it had pushed the Fermi level back.", "Only the nearest neighbours are listed, so longer bonds may be left out. HSE06 often makes so wide a gap too narrow, by a few tenths of an eV or, in the widest, by over 2 eV, so levels may lie further from one edge or both than is given, and one just inside the true gap may be missed. The edges' error also passes into the formation energies of charged states, and of those with a shallow or localised carrier."], "on_the_method": {"known_error": "Twenty donors' levels were 0.15 eV from measured ones on average, but the seven deeper than 0.1 eV were 0.4 off and the worst 1.4; formation energies were 0.5 eV off for Schottky and Frenkel pairs, nearly all in halides, and a like calculation of neutral oxygen vacancies was 0.8 eV off."}}, "run_times": {"this_property": ["Our DFT code, r²SCAN single point (8 atoms, 5×5×5 k-mesh): 5 s on 4 vCPUs (AMD EPYC).", "Our DFT code, HSE06 single point with band energies, 2 runs (8 atoms, 75 k-points): 11 s (bands at 1 k-point) and 13 s (bands at 2 k-points) on 16 vCPUs (AMD EPYC).", "Our DFT code, r²SCAN single point with band energies (8 atoms, 6×6×6 k-mesh, bands at 4 k-points): 6 s on 4 vCPUs (AMD EPYC).", "Our DFT code, r²SCAN DFPT Γ-point phonons, permittivity and Born charges with their ground state (8 atoms, 5×5×5 k-mesh, further k-points of its own for the field's response): 14 s on 16 vCPUs (AMD EPYC).", "pydefect, finite-size charge corrections, 14 runs: 2 to 4 s each on 4 vCPUs (AMD EPYC), summing to 35 s.", "Its runs, timed or not, include those on the perfect crystal, and any on an element, but not those behind its hull of competing phases."]}}